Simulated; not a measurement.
{"formula": "CaAg4Cl6", "space_group": "Cm", "property": "effective masses", "method": {"name": "r²SCAN+rVV10 without spin–orbit coupling or phonons, as the bare bands' conductivity masses, averaged over each edge's carriers at 300 K", "program": "The DFT code and BoltzTraP2 26.3.1", "known_error": "In our tests against HSE06 with spin–orbit coupling, r²SCAN's mean masses were 8% off for the electrons of 12 semiconductors and 13% off for the holes of nine, which were mostly too light."}, "notes": ["A carrier's mass is the harmonic mean over directions.", "The distance to the next band is the least at one k-point, among the states within 0.1 eV of the edge.", "Coordinates of k are in the reciprocal axes of the conventional cell.", "The remaining notes are on the crystal's structure and ground state.", "r²SCAN+rVV10 puts Cu's and Ag's filled d levels too high, so such a compound's gap is typically 1 to 2 eV too narrow, and can close."], "caution": "Some of these results are doubtful; see the notes after them.", "values": {"electron_mass_mₑ": 0.37, "electron_masses_by_direction_mₑ": {"along a": 0.32, "along b": 0.38, "normal to the ab plane": 0.42}, "electron_density_of_states_mass_mₑ": 0.36, "effective_density_of_conduction_states_at_300_K_per_cm3": 5.5e+18, "conduction_bottom_at": "Γ", "distance_to_the_next_conduction_band_eV": 1.39, "hole_mass_mₑ": 2.2, "hole_masses_by_direction_mₑ": {"along a": 0.78, "along b": 18, "normal to the ab plane": 35}, "hole_density_of_states_mass_mₑ": 4.7, "effective_density_of_valence_states_at_300_K_per_cm3": 2.6e+20, "valence_top_at": "Γ", "distance_to_the_next_valence_band_eV": 0.04}, "structure": {"cell": {"a": 7.183, "b": 7.105, "c": 9.946, "beta": 99.07}, "sites": [["Ag", "2a", 0, 0, 0], ["Ag", "2a", 0.5053, 0, -0.0077], ["Ag", "4b", -0.0594, 0.2752, 0.6645], ["Ca", "2a", 0.8038, 0, 0.3342], ["Cl", "2a", 0.2335, 0, 0.7912], ["Cl", "2a", 0.7517, 0, 0.7721], ["Cl", "4b", 0.0828, 0.2453, 0.446], ["Cl", "4b", 0.2602, 0.2554, 0.1158]], "relaxed_in": "r²SCAN+rVV10", "starting_structure": "a calculated one from the Alexandria database"}, "ground_state": {"method": "r²SCAN+rVV10", "program": "dft", "energy_above_hull_meV_per_atom": 71, "magnetic_order": "none"}, "notes_on_the_results": {"notes": ["With spin–orbit coupling the valence top is at a point near k = (0, 0.17, 0), so the holes' masses may differ from these.", "The remaining notes are on the crystal's structure and ground state.", "The crystal's relaxation moved far from the starting structure."]}, "run_times": {"this_property": ["r²SCAN+rVV10 single point with band energies, 5 runs (11 atoms, 48 k-points): from 12 s (bands at 67 k-points) to 61 s (bands at 320 k-points) on 16 vCPUs (Intel Xeon), summing to 3.0 min.", "BoltzTraP2, band interpolation and Boltzmann transport (11 atoms, 5 bands, 581 irreducible k-points): 10 s on 4 vCPUs (AMD EPYC).", "Together these used 49 vCPU-minutes."]}}